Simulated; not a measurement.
{"formula": "Fe6Ge2Si", "space_group": "P-62m", "property": "magnetocrystalline anisotropy and orbital moments", "method": {"name": "r²SCAN with spin–orbit coupling, in the projected form, by second variation, summed by tetrahedra, without the spins' canting", "program": "dft", "known_error": "On 20 ferromagnetic metals in our tests, given their measured structures and orders, it had the measured easy direction for 16 and the anisotropy constant within a factor of two for 10, but another order can reverse its sign. r²SCAN has no unique form for spins that can tilt. On 60 random magnets with small cells, in the DFT code but with smearing, older PAW data and coarser k-meshes, the spin–orbit part in its multicollinear form, which we trust less, differed from the projected form's by a median of 21%, and had the other sign for 6."}, "notes": ["The anisotropy is for 0 K, and includes the dipolar energy. We haven't tested the orbital moments against measurements.", "An element's sites are numbered as they come in the structure.", "The remaining notes are on the crystal's structure and ground state.", "r²SCAN puts the magnetic metals Cr, Fe and Co too low in energy beside many of their compounds, so one that has been made can seem unstable, most of all where that element is among its competing phases.", "r²SCAN can give a metal moments that are too large, or that the real one lacks, and can choose the wrong order."], "values": {"anisotropy_constant_MJ_per_m3": -0.54, "anisotropy_energy_meV_per_magnetic_atom": -0.062, "easy_plane_at_right_angles_to": "c", "direction_is_clear_of_the_k_point_error": true, "field_that_turns_it_out_of_the_plane_T": 0.97, "spin_magnetisation_T": 1.41, "orbital_moments_μB": {"spins along c": {"Fe1": 0.041, "Fe2": 0.058}, "spins along a": {"Fe1": 0.048, "Fe2": 0.06}}}, "structure": {"cell": {"a": 6.446, "c": 3.04}, "sites": [["Fe", "3f", 0.262, 0, 0], ["Fe", "3g", 0.6151, 0, 0.5], ["Ge", "2c", "1/3", "2/3", 0], ["Si", "1b", 0, 0, 0.5]], "relaxed_in": "r²SCAN", "starting_structure": "a calculated one from the Open Quantum Materials Database"}, "ground_state": {"method": "r²SCAN", "program": "dft", "energy_above_hull_meV_per_atom": 53, "magnetic_order": "ferromagnetic"}, "notes_on_the_results": {"notes": ["Spin–orbit coupling is added to the collinear state by second variation. In r²SCAN the spin moments within atomic spheres are Fe1 2.05, Fe2 2.64, Ge −0.10, Si −0.11 μB.", "The spins lie in the plane at right angles to c. Along c they cost 0.062 meV per magnetic atom more, so K = −0.54 MJ/m³, to within about 0.04 from the k-points and how they are summed.", "In meV per magnetic atom, the energy along a less that along c is made of −0.071 from spin–orbit coupling in second variation with smearing, +0.003 from removing the smearing and +0.007 from the dipolar fields between the atoms (without a sample's shape). Half the change in each element's spin–orbit energy is Fe −0.049, Ge −0.022, Si +0.000. That splits what two elements cause together equally between them, and would add up to the first part if second order were exact.", "Orbital moments are means over a site's atoms, projected on orthogonalised (Löwdin) atomic orbitals, in second variation, and positive where parallel to the atom's spin.", "As a magnet it has no easy axis, and so no magnetic hardness.", "The dipolar part is summed over the spin density of the run without spin–orbit coupling. It leaves out each atom's field on itself, taking an atom to be all the points that lie nearest to it. With touching spheres as the atoms, it would be +0.006 meV per magnetic atom, in place of +0.007.", "In its projected form, r²SCAN sees the spin density only along the direction that is being tested, so a tilt of the spins away from that direction has no exchange field. Symmetry lets the spins cant when they lie along some of these directions. The projected form leaves out the energy of that canting, which can exceed the whole anisotropy, and reverse its sign.", "The finest k-mesh has 3,456 points. The directions' energies are summed on it by tetrahedra, which have no smearing but converge more slowly with the k-mesh. The density, the spin and orbital moments and the elements' shares have a Gaussian smearing of 0.1 eV. The PAW data and the cutoff, of 561 eV, are the defaults of the DFT code."]}, "run_times": {"this_property": ["r²SCAN single point (9 atoms, 432 k-points, spin-polarised): 19 s on 4 vCPUs (Intel Xeon).", "NumPy and SciPy, dipolar sum over the spin density: 3 s on 4 vCPUs (Intel Xeon).", "r²SCAN single point with force-theorem magnetic anisotropy, continued from the converged state (9 atoms, 432 k-points, 3,456-point k-mesh for the non-self-consistent bands, spin-polarised): 2.9 min on 4 vCPUs (Intel Xeon).", "Together these used 13 vCPU-minutes."]}}